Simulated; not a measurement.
{"film": "Al3Sc", "face": "Al₃Sc(111)", "precursor": "ScCp3", "co_reactants": ["AlH(CH3)2"], "abbreviations": {"CpH": "cyclopentadiene, C5H6", "Cp": "cyclopentadienyl, C5H5"}, "about": "A calculated cycle of thermal atomic layer deposition (ALD), in growth on one face of the film itself, so it says nothing of nucleation on another material. Its values are calculated, and use a measurement only where they say so. The precursor and the process may never have been tried, and volatility wasn't calculated. * marks an adsorbed species, (g) a gas and (s) a solid. Formulas show which atoms are joined, and no multiple bonds.", "caveat": "In rev-vdW-DF2's tests of this slab with Cl, CO and an adatom, a finer k-mesh than the energies' moved an energy of adsorption by up to 0.03 eV (2.3%), a wider cell (where the site was the same) by 0.04 eV (2.8%), and more held layers by 0.11 eV (7.6%), where the percentages are of those energies' mean size.", "series": ["Thermal ALD on Al₃Sc(111) with AlH(CH3)2, in which the metal's precursor changes", "Thermal ALD on Al₃Sc(111) from ScCp3, in which the co-reactant changes", "Thermal ALD from ScCp3 and AlH(CH3)2, in which the film or its face changes"], "conditions": "ScCp3 at 10 Pa for 2 s, then AlH(CH3)2 at 100 Pa for 10 s, each followed by 5 s in vacuum. Single AlH(CH3)2 units are in equilibrium with larger molecules, which are taken to land as such units with no barrier.", "method": {"slab": "The slab was cut from the crystal at rev-vdW-DF2's lattice (a = 4.094 Å), and is 7.3 Å thick, with its lowest 50% of atoms held and Al and Sc outermost. In rev-vdW-DF2 it had the lowest surface energy of 9 endings of 5 low-index faces that aren't polar, each in its smallest cell, at chemical potentials midway between those of the film's equilibria with its two neighbouring solids.", "dft": "Plane-wave PAW DFT in our DFT code. Each adsorbed fragment and each step was calculated alone on a slab about 11 to 14 Å wide. Learned potentials proposed poses and paths, and rev-vdW-DF2 gave the structures and the adsorbates' harmonic vibrations. r²SCAN+rVV10, optB88-vdW and RPBE are single points on those. optB88-vdW is close kin to rev-vdW-DF2, so their agreement shows little. RPBE has no dispersion, and can leave a molecule unbound on those structures, which acts as a false barrier to its landing, so its kinetics means little for bulky precursors.", "network": "The steps were listed by rule: the loss of each ligand, the scissions of small fragments, chosen transfers of H and of ligands, and the ways to volatile products. A step outside that list may be faster. A metal complex or silane that any of our cycles doses is taken only in the pose in which it lands, even where a step makes it on the face. Some have a form that is lower by 0.2 to about 2 eV, so such a step can be far too slow. A larger ligand breaks down only by the one or two routes that a rough search with the learned potential PET-MAD found easiest, and takes H in one order. That choice matters: for one Ru precursor, adding other cycles' carbon fragments cut the growth 7 to 600 times, and the precursor's own deposition thousands of times. The co-reactant by itself runs on all this cycle's steps, which depend on the precursor's ligands, so its own deposit, and whether growth counts as self-limited, can differ greatly between cycles on one face.", "rates": "Harmonic transition-state theory, on the adsorbates' own modes less a saddle's lowest, with those under 50 cm⁻¹ raised to that, and ideal gases with their full entropy. There's no tunnelling, and equivalent paths count once. Diffusion and a molecule's landing in its adsorbed state are assumed to have no barrier. An atom joins or leaves a solid, with no barrier, as a bare adatom. On a flat face a lone one usually lies well above the solid, so the last ligand may leave more easily at a real step or island. A metal atom can also do so with one of the face's O, as at a kink, and in a further run with one halogen. Either can give etching, which may or may not be real. Where DFT's layers of a compound film's own elements, or of Al or Zn, gather into islands, atoms also pass straight between those and the solids, which can speed etching as well as growth, though a step's values are a lone adatom's. Other atoms first have to leave theirs.", "simulation": "Our own mean-field rate equations, with 15 sites a nm² and nothing fitted to measurements, ran from the clean face for up to 100 cycles. Residues can go on building up for thousands, so even a growth that isn't marked as still changing may later fall, or stop. By-products never return, one with a metal, Si or B but no C or H leaves no faster than its vapour pressure in that functional allows (where it isn't also a reactant, and the calculated solids and 100 Pa of O2 can make it up; RPBE's is often many powers of ten above the others', and can give false etching), and the face keeps its structure. In a cycle, residues stay on top and block the face, and a solid that their chemical potentials favour is only noted. The precursor was also run by itself, on the steps that all its cycles on this face share, and once more with its metal's carbides, nitrides, oxides and phosphides free to grow and one atomic layer of the film within reach. Any carbon of its own can also become graphite, with no barrier, in a third such run, and in no other. In those three its own O, and its N except on a nitride, are crowded as its other fragments are. No other solid has a surface of its own, so the model can miss the growth of an oxide that ends a real window. The cycles ended sooner only where they repeated exactly, or were very slow to integrate. Any others are marked as still changing if their deposit varied by over 5% plus 0.005 atoms a nm² in the last 30, unless they swing. A swing's mean can depend on the time steps. The metal and each calculated compound of the film's two elements can grow, with no barrier to nucleation or to mixing, though a bare metal atom reaches a compound only through its pure solid, and one atomic layer of the earlier film can react in each cycle, or in the whole of a reactant's run by itself. Many windows rest on that depth. Bare foreign adatoms that are under 1e-20 a site name no solid, unless the face also holds islands of them, or bare carbon chains.", "crowding": "A fragment's binding weakens as in DFT's layers of it, or of one with the same two or more atoms other than H, and steeply beyond the densest, which a small cell can make too sharp for a large ligand. Any other, and NH3, is raised by the layer's spreading pressure times its van der Waals footprint, and if it's volatile by at most its binding. Any attraction in DFT's layers is left out, unless single atoms gather into islands. A gas with a calculated vapour pressure counts as volatile above 1e-4 Pa, a sharp switch that can itself start or stop the growth. Only this cycle's own layers lend their curves, so another cycle on this face may crowd the same fragment differently. A molecule that may lie on top of the layer takes almost no room, so one that evaporates slowly can pile up past a layer. A metal complex's saddle is raised as its reactants are, and any other by the mean of its two sides. There are no hydrogen bonds between unlike species, so NH3 and H2O are hindered too much. In 5678 of our rev-vdW-DF2 calculations of a fragment or a saddle in a layer of another, made after this rule was chosen, the mean rise was 0.52 eV, and 0.80 eV by this rule, whose mean error was 0.50 eV (77% of the rises' mean size). 40% of those layers were of O, CO, Cl or F, and 75% on pure metals. A full layer can jam, since a step's products need their whole size in it, which can give a false lack of growth. Growth can be very sensitive to those sizes: making one residue 7% smaller cut one cycle's a hundredfold, and giving fragments that differ only in H their own sizes, in place of one, moved some onsets by over 200 K, in several functionals alike. The model also assumes that H crowds only H, that bare metal atoms crowd only each other, that a co-reactant's own O, N, halogen, Si, B, Al or Zn species crowd only each other (but for O beside a halide or oxide precursor), and that all the rest crowd each other. In DFT's layers those groups do crowd each other. The assumption stands in for a real layer's defects and for reactions on top of it, so the groups' amounts can add up to more than a real face holds. One further run has a single group. Where a layer was calculated in two cells, and its lone fragment binds more strongly in the wider one than in the narrower, that gain is left out, as is any smaller repulsion."}, "checks_against_measurements": ["This model missed our pass mark against published processes (70% of each outcome right, and temperatures within 50 K, better than guessing their median and 75% in order). So did an earlier version, whose cases guided its changes. It ran at its own doses, on flat faces, and is fitted to no case, but wasn't built blind to any. Growth counted, self-limited or not, at any temperature that the paper tried, unless one foreign solid stayed favoured. The figures are rev-vdW-DF2's. Its new cases are too few for a pass. Of 6 processes that grew the metal, it grew it in 3, but all of those are just old cases with one more dose. In 6 that grew an oxide or a nitride, it grew no metal, but nothing else either. For 7 precursors, its temperatures of decomposition were a mean 219 K from the published ones (42% of the absolute temperature; +162 K with its sign), or 120 K (23%; +40 K) if their carbon can become graphite, against 85 K for guessing their median. Many of the published ones are only upper bounds, and one is disputed. On the old cases, which are no test of the changes, it grew the metal in 19 of the 24 that did (RPBE in 4, and rev-vdW-DF2 in 2 if every adsorbate crowds every other), and wrongly in 3 of the 11 that didn't. It was off by 78 K (16%; +58 K) in 18 lowest reported temperatures of growth, against 47 K for guessing, and by 267 K (50%; +255 K) in 8 of decomposition, or 126 K (24%; +37 K) with graphite, against 86 K. Temperatures outside 50 to 650 °C count as those ends, and without graphite 9 of the 15 precursors didn't decompose below 650 °C. Most of the processes that grew the metal burn the ligands of Ru, Rh or Ir, and none confirms the model's growth from a chloride, or of a silicide or an aluminide.", "Against the tabulated enthalpies of 26 whole reactions of 12 precursors (halides, carbonyls and RuO₄), for each molecule of precursor, the mean absolute error was 1.57 eV (47% of the mean size) in rev-vdW-DF2, 1.59 (47%) in r²SCAN+rVV10, 1.94 (57%) in optB88-vdW and 1.76 (52%) in RPBE. Every one was too far uphill in every method, so the methods' spread doesn't show this error. VASP repeated three of them in all but RPBE, and was a further 0.05 to 0.36 eV uphill (2% to 13% of the error). In rev-vdW-DF2, 93 differences between them of over 0.3 eV (5.1 on average) were 15% off, and 95% had the right sign. So rev-vdW-DF2 missed our pass mark (0.5 eV and 15%). For 3 that burn two precursors' ligands, the mean absolute error was 5.53 eV (8.9% of the mean size) in rev-vdW-DF2, 4.46 (7.1%) in r²SCAN+rVV10, 5.67 (9.1%) in optB88-vdW and 4.88 (7.8%) in RPBE. So rev-vdW-DF2 missed our pass mark (the same).", "Against 15 barriers of small molecules on Ru, Rh, Ir and NiAl, derived from measurements (three are those of functionals that match molecular beams, one of them RPBE), the mean absolute error was 0.41 eV (46% of the mean size) in rev-vdW-DF2, 0.50 (55%) in r²SCAN+rVV10, 0.35 (39%) in optB88-vdW and 0.16 (18%) in RPBE. On average rev-vdW-DF2 put the 7 from the gas 0.56 eV (77%) too low, the 5 splittings on the surface 0.29 eV (31%) too low and the 3 recombinations 0.28 eV (22%) too high. In rev-vdW-DF2, 29 differences between them of over 0.2 eV (0.87 on average) were 58% off, and 86% had the right sign. So rev-vdW-DF2 missed our pass mark (0.2 eV and 25%, with differences under 50% off and 85% right in sign). RPBE met it. Trends between faces are barely tested. No measured case had a halogen, a precursor or a large ligand, or was on Mo or a silicide.", "Against 9 binding energies of H, O and small molecules on Ru, Rh and Ir, derived from measurements, the mean absolute error was 0.33 eV (29% of the mean size) in rev-vdW-DF2, 0.49 (43%) in r²SCAN+rVV10, 0.33 (29%) in optB88-vdW and 0.29 (25%) in RPBE. In rev-vdW-DF2, all of them were too strong. RPBE's error is mostly that of NH₃ and two alkanes, which it binds too weakly or not at all. In rev-vdW-DF2, 7 differences between them of over 0.2 eV (0.61 on average) were 25% off, and 100% had the right sign. So rev-vdW-DF2 missed our pass mark (0.2 eV and 25%, with differences under 50% off and 85% right in sign). Trends between faces are barely tested. No measured case had a halogen, a precursor or a large ligand, or was on Mo or a compound."], "this_network": {"fragments": 64, "steps": {"with a saddle": 82, "with no saddle on their lowest proposed path": 3, "with an estimated top": 2}, "layers": 11}, "how_steps_are_given": "Each functional's list is the reaction energy and the barrier (electronic, in eV), and log10 of the rate constant per second at 200, 300 and 400 °C. All are for the bare face, and count from reactants that lie apart, so crowding changes them. A rate is the constant times each reactant's coverage, and a landing's is for one site at its dose's pressure. The bonds and the prefactor are rev-vdW-DF2's, and the prefactor goes with the electronic barrier at 300 °C. The lists of fastest steps rank only scissions, chosen transfers and desorption, and not additions or most other reverse steps, which may be faster.", "cycle": {"simulation": "rev-vdW-DF2's at 400 °C", "outcome": "the cycles deposit an excess of the co-reactant's metal, with solid C favoured; the co-reactant by itself, from the clean face, goes on depositing its own metal", "route": "A closed route for one unit of film, which doesn't run at any useful rate. It's pieced together from the commonest steps in any of that simulation's cycles, with a preference for taking up a co-reactant and for ordinary by-products.", "net": {"reaction": "ScCp3(g) + 6 [AlH(CH3)2]2(g) → Al3Sc(s) + 3 AlCp(g) + 6 Al(CH3)3(g) + 3 H2(g) + 6 CH4(g)", "electronic energy, and free energy at 200, 300 and 400 °C with each gas at 1 bar, in eV": {"rev-vdW-DF2": [3.41, -3.58, -5.0, -6.4], "r²SCAN+rVV10": [4.67, -2.32, -3.75, -5.15], "optB88-vdW": [4.35, -2.64, -4.07, -5.47], "RPBE": [1.84, -5.15, -6.58, -7.98]}, "agreement": "The functionals agree on the sign at 300 °C, where they differ by up to 2.83 eV, or 58% of its mean size.", "by_other_methods": {"about": "Enthalpy at 298 K, partly from measurement. The gases and the solid's free atoms are in each method, in Gaussians, with rev-vdW-DF2's vibrations. The atoms condense by their elements' measured enthalpies of sublimation (CRC Handbook, 2000), and a compound forms from its elements in rev-vdW-DF2. It has no spin–orbit coupling, whose lowering of a heavy atom would put deposition further downhill. No rate or simulation uses it. Against the tabulated enthalpies of 12 reductions of gaseous halides and oxides by H₂, the mean absolute error was 0.46 eV (20% of the mean size) in ωB97M-V, 0.55 (23%) in ωB97M(2) and 0.35 (15%) in CCSD(T). So ωB97M-V missed our pass mark (0.5 eV and 15%). On the 26 reactions by which the slabs' methods were checked, the mean absolute error was 0.72 eV (21% of the mean size) in ωB97M-V, 0.85 (25%) in ωB97M(2) and 0.32 (9.4%) in CCSD(T). On the 3 that burn ligands, the mean absolute error was 1.68 eV (2.7% of the mean size) in ωB97M-V, 1.68 (2.7%) in ωB97M(2) and 0.32 (2.1%) in CCSD(T) (on the 1 that gave a value). No scored case had Rh or Ir.", "enthalpy_at_25_°C_eV": {"CCSD(T)": 4.2, "ωB97M-V": 3.6, "ωB97M(2)": 3.76}}}, "doses": [{"dose": "ScCp3", "sum": "ScCp3(g) + 3 Al* → Al3Sc(s) + 3 cyclo[CCCHCHCH]* + 3 H2(g)", "steps": [{"step": "ScCp3(g) → ScCp3*", "rev-vdW-DF2": [-1.47, 0.0, 3.7, 3.7, 3.6], "r²SCAN+rVV10": [-1.48, 0.0, 3.7, 3.7, 3.6], "optB88-vdW": [-1.51, 0.0, 3.7, 3.7, 3.6], "RPBE": [-0.22, 0.0, 0.9, 0.6, 0.5]}, {"step": "ScCp3* → ScCp2* + (Cp)*", "note": "Its lowest proposed path had no saddle. Any further barrier is the height of a pose on that path over the lowest one.", "rev-vdW-DF2": [-0.88, 0.22, 10.3, 10.7, 11.0], "r²SCAN+rVV10": [-0.83, 0.27, 9.9, 10.4, 10.7], "optB88-vdW": [-0.79, 0.2, 10.6, 10.9, 11.2], "RPBE": [-0.26, 0.48, 7.6, 8.5, 9.1], "log10_prefactor": 12.7}, {"step": "ScCp2* → Sc(cyclo[CCHCHCHCH])(Cp)* + H*", "times": "2", "rev-vdW-DF2": [-0.42, 0.83, 5.8, 7.0, 7.9], "r²SCAN+rVV10": [-0.52, 0.81, 5.9, 7.1, 8.0], "optB88-vdW": [-0.43, 0.87, 5.3, 6.6, 7.6], "RPBE": [-0.29, 0.93, 4.6, 6.1, 7.1], "bonds_at_the_saddle": "C–H 1.35 Å", "log10_prefactor": 14.3}, {"step": "Sc(cyclo[CCHCHCHCH])(Cp)* → Sc(Cp)* + cyclo[CCHCHCHCH]*", "times": "2", "note": "Its top is the highest of several saddles.", "rev-vdW-DF2": [0.46, 1.02, 1.9, 3.8, 5.1], "r²SCAN+rVV10": [0.5, 1.13, 0.7, 2.8, 4.3], "optB88-vdW": [0.48, 1.04, 1.7, 3.7, 5.0], "RPBE": [0.36, 0.98, 2.3, 4.2, 5.4], "bonds_at_the_saddle": "Sc–C 3.39 Å", "log10_prefactor": 12.8}, {"step": "Sc(Cp)* → Sc(cyclo[CCHCHCHCH])* + H*", "rev-vdW-DF2": [0.12, 1.15, 2.2, 4.0, 5.3], "r²SCAN+rVV10": [0.14, 1.26, 1.0, 3.0, 4.5], "optB88-vdW": [0.14, 1.18, 1.8, 3.7, 5.1], "RPBE": [0.51, 1.38, -0.2, 2.0, 3.6], "bonds_at_the_saddle": "C–H 1.72 Å", "log10_prefactor": 14.1}, {"step": "Sc(Cp)* + (Cp)* → ScCp2*", "rev-vdW-DF2": [0.07, 0.64, 5.6, 6.8, 7.6], "r²SCAN+rVV10": [0.07, 0.73, 4.6, 6.0, 7.0], "optB88-vdW": [0.05, 0.63, 5.8, 6.9, 7.7], "RPBE": [0.24, 0.69, 5.1, 6.4, 7.3], "bonds_at_the_saddle": "Sc–C 4.16 Å", "log10_prefactor": 12.4}, {"step": "Sc(cyclo[CCHCHCHCH])* → Sc* + cyclo[CCHCHCHCH]*", "note": "Its top is the highest of several saddles.", "rev-vdW-DF2": [1.2, 1.77, -6.0, -2.7, -0.4], "r²SCAN+rVV10": [1.34, 2.02, -8.7, -4.9, -2.3], "optB88-vdW": [1.21, 1.75, -5.8, -2.5, -0.2], "RPBE": [1.36, 1.96, -8.1, -4.4, -1.8], "bonds_at_the_saddle": "Sc–C 3.63 Å", "log10_prefactor": 12.8}, {"step": "cyclo[CCHCHCHCH]* → cyclo[CCCHCHCH]* + H*", "times": "3", "rev-vdW-DF2": [-0.12, 1.28, 0.8, 3.0, 4.5], "r²SCAN+rVV10": [-0.16, 1.32, 0.5, 2.7, 4.2], "optB88-vdW": [-0.16, 1.3, 0.7, 2.8, 4.3], "RPBE": [0.02, 1.38, -0.2, 2.1, 3.8], "bonds_at_the_saddle": "C–H 1.64 Å", "log10_prefactor": 14.3}, {"step": "2 H* → H2*", "times": "3", "note": "Its top is the highest of several saddles.", "rev-vdW-DF2": [0.59, 1.05, 2.3, 4.3, 5.6], "r²SCAN+rVV10": [0.71, 1.14, 1.3, 3.5, 4.9], "optB88-vdW": [0.6, 1.1, 1.8, 3.8, 5.2], "RPBE": [0.52, 2.5, 4.4, 5.8], "bonds_at_the_saddle": "H–H 1.01 Å", "log10_prefactor": 13.5}, {"step": "H2* → H2(g)", "times": "3", "rev-vdW-DF2": [0.28, 0.28, 11.8, 12.1, 12.3], "r²SCAN+rVV10": [0.3, 0.3, 11.5, 11.9, 12.2], "optB88-vdW": [0.27, 0.27, 11.9, 12.2, 12.4], "RPBE": [0.09, 0.09, 13.0, 13.1, 13.1], "log10_prefactor": 14.6}, {"step": "Sc* → Sc(s)", "reaction_energy_eV": {"rev-vdW-DF2": -0.43, "r²SCAN+rVV10": -0.4, "optB88-vdW": -0.45, "RPBE": -0.41}}, {"step": "1/3 Sc(s) + Al* → 1/3 Al3Sc(s)", "times": "3", "reaction_energy_eV": {"rev-vdW-DF2": -0.69, "r²SCAN+rVV10": -0.7, "optB88-vdW": -0.63, "RPBE": -0.69}}]}, {"dose": "AlH(CH3)2", "sum": "6 [AlH(CH3)2]2(g) + 3 cyclo[CCCHCHCH]* → 3 AlCp(g) + 6 Al(CH3)3(g) + 3 Al* + 6 CH4(g)", "steps": [{"step": "[AlH(CH3)2]2(g) → 2 AlH(CH3)2*", "times": "6", "rev-vdW-DF2": [-1.7, 0.0, 4.8, 4.4, 2.9], "r²SCAN+rVV10": [-1.87, 0.0, 4.9, 4.8, 4.2], "optB88-vdW": [-1.62, 0.0, 4.8, 4.5, 3.1], "RPBE": [-0.42, 0.0, 4.7, 2.9, 0.8]}, {"step": "AlH(CH3)2* → Al(CH3)2* + H*", "times": "6", "rev-vdW-DF2": [-0.3, 0.0, 12.9, 12.8, 12.8], "r²SCAN+rVV10": [-0.33, 0.0, 12.9, 12.8, 12.8], "optB88-vdW": [-0.31, 0.01, 12.8, 12.8, 12.8], "RPBE": [-0.32, 0.0, 12.9, 12.8, 12.8], "bonds_at_the_saddle": "Al–H 2.07 Å", "log10_prefactor": 12.8}, {"step": "AlH(CH3)2* → AlH(CH3)* + CH3*", "times": "6", "rev-vdW-DF2": [-0.2, 0.45, 7.7, 8.6, 9.2], "r²SCAN+rVV10": [-0.18, 0.53, 6.8, 7.9, 8.6], "optB88-vdW": [-0.2, 0.42, 8.0, 8.8, 9.4], "RPBE": [-0.15, 0.44, 7.8, 8.7, 9.3], "bonds_at_the_saddle": "Al–C 2.63 Å", "log10_prefactor": 12.5}, {"step": "AlH(CH3)* → Al(CH3)* + H*", "times": "6", "note": "Its lowest proposed path had no saddle. Any further barrier is the height of a pose on that path over the lowest one.", "rev-vdW-DF2": [-0.04, 0.4, 9.5, 10.2, 10.8], "r²SCAN+rVV10": [-0.17, 0.31, 10.4, 11.0, 11.4], "optB88-vdW": [-0.02, 0.42, 9.2, 10.0, 10.6], "RPBE": [-0.08, 0.37, 9.7, 10.4, 10.9], "log10_prefactor": 13.7}, {"step": "cyclo[CCCHCHCH]* + H* → cyclo[CCHCHCHCH]*", "times": "3", "rev-vdW-DF2": [0.12, 1.4, -1.3, 1.3, 3.1], "r²SCAN+rVV10": [0.16, 1.47, -2.1, 0.6, 2.5], "optB88-vdW": [0.16, 1.46, -1.9, 0.8, 2.7], "RPBE": [-0.02, 1.35, -0.8, 1.7, 3.4], "bonds_at_the_saddle": "C–H 1.64 Å", "log10_prefactor": 13.6}, {"step": "cyclo[CCHCHCHCH]* + H* → (Cp)*", "times": "3", "rev-vdW-DF2": [-0.12, 1.5, -2.1, 0.6, 2.6], "r²SCAN+rVV10": [-0.05, 1.58, -3.0, -0.1, 2.0], "optB88-vdW": [-0.1, 1.57, -2.9, 0.0, 2.0], "RPBE": [-0.31, 1.44, -1.5, 1.2, 3.0], "bonds_at_the_saddle": "C–H 1.67 Å", "log10_prefactor": 13.8}, {"step": "Al(CH3)* → Al* + CH3*", "times": "6", "rev-vdW-DF2": [0.27, 1.21, 1.0, 3.1, 4.7], "r²SCAN+rVV10": [0.29, 1.36, -0.7, 1.8, 3.5], "optB88-vdW": [0.29, 1.19, 1.2, 3.3, 4.8], "RPBE": [0.53, 1.39, -0.9, 1.6, 3.3], "bonds_at_the_saddle": "Al–C 3.01 Å", "log10_prefactor": 13.8}, {"step": "Al* + (Cp)* → Al(Cp)*", "times": "3", "rev-vdW-DF2": [0.62, 0.98, 2.3, 4.1, 5.4], "r²SCAN+rVV10": [0.5, 0.96, 2.6, 4.3, 5.6], "optB88-vdW": [0.63, 0.94, 2.8, 4.5, 5.8], "RPBE": [0.05, 0.79, 4.4, 5.9, 6.9], "bonds_at_the_saddle": "Al–C 2.29 Å", "log10_prefactor": 12.8}, {"step": "Al(Cp)* → AlCp(g)", "times": "3", "rev-vdW-DF2": [1.71, 1.71, -1.5, 1.5, 3.5], "r²SCAN+rVV10": [2.11, 2.11, -5.7, -2.0, 0.5], "optB88-vdW": [1.67, 1.67, -1.0, 1.9, 3.9], "RPBE": [1.24, 1.24, 3.5, 5.6, 7.0], "log10_prefactor": 16.5}, {"step": "Al(CH3)2* + CH3* → Al(CH3)3*", "times": "6", "rev-vdW-DF2": [0.35, 0.57, 6.4, 7.5, 8.2], "r²SCAN+rVV10": [0.42, 0.58, 6.3, 7.3, 8.1], "optB88-vdW": [0.3, 0.56, 6.6, 7.6, 8.3], "RPBE": [0.28, 0.58, 6.3, 7.4, 8.1], "bonds_at_the_saddle": "Al–C 2.40 Å", "log10_prefactor": 12.5}, {"step": "Al(CH3)3* → Al(CH3)3(g)", "times": "6", "rev-vdW-DF2": [1.07, 1.07, 6.8, 8.6, 9.9], "r²SCAN+rVV10": [1.15, 1.15, 5.9, 7.9, 9.3], "optB88-vdW": [1.11, 1.11, 6.4, 8.3, 9.6], "RPBE": [0.2, 0.2, 13.0, 13.1, 13.1], "log10_prefactor": 18.1}, {"step": "CH3* + H* → CH4*", "times": "6", "rev-vdW-DF2": [-0.04, 1.33, 0.3, 2.8, 4.5], "r²SCAN+rVV10": [0.02, 1.48, -1.3, 1.5, 3.4], "optB88-vdW": [-0.05, 1.33, 0.3, 2.7, 4.5], "RPBE": [-0.32, 1.24, 1.3, 3.6, 5.2], "bonds_at_the_saddle": "C–H 1.77 Å", "log10_prefactor": 14.5}, {"step": "CH4* → CH4(g)", "times": "6", "rev-vdW-DF2": [0.19, 0.19, 11.5, 11.7, 11.8], "r²SCAN+rVV10": [0.2, 0.2, 11.3, 11.5, 11.7], "optB88-vdW": [0.21, 0.21, 11.3, 11.5, 11.6], "RPBE": [-0.1, 0.0, 13.0, 13.1, 13.1], "log10_prefactor": 13.3}]}]}, "competing_reactions": {"fastest_steps_of_each_reactant_and_ligand": {"ScCp3*": [{"step": "ScCp3* → ScCp2* + (Cp)*", "values": "as above"}, {"step": "ScCp3* → Sc(cyclo[CCHCHCHCH])Cp2* + H*", "rev-vdW-DF2": [-0.98, 4.0, 5.6, 6.8], "r²SCAN+rVV10": [-0.93, 1.09, 3.3, 5.1, 6.3], "optB88-vdW": [-0.93, 1.02, 4.1, 5.7, 6.8], "RPBE": [-0.02, 1.16, 2.7, 4.5, 5.8], "bonds_at_the_saddle": "C–H 1.72 Å", "log10_prefactor": 14.7}, {"step": "ScCp3* → ScCp3(g)", "rev-vdW-DF2": [1.47, 1.47, 2.5, 5.1, 6.9], "r²SCAN+rVV10": [1.48, 1.48, 2.5, 5.1, 6.9], "optB88-vdW": [1.51, 1.51, 2.1, 4.8, 6.6], "RPBE": [0.22, 0.22, 13.0, 13.1, 13.1], "log10_prefactor": 18.1}], "AlH(CH3)2*": [{"step": "AlH(CH3)2* → Al(CH3)2* + H*", "values": "as above"}, {"step": "AlH(CH3)2* → AlH(CH3)* + CH3*", "values": "as above"}, {"step": "AlH(CH3)2* → AlH(CH3)2(g)", "rev-vdW-DF2": [1.62, 1.62, 0.7, 3.6, 5.6], "r²SCAN+rVV10": [1.81, 1.81, -1.2, 2.0, 4.2], "optB88-vdW": [1.59, 1.59, 1.1, 3.9, 5.8], "RPBE": [0.89, 0.89, 8.6, 10.1, 11.1], "log10_prefactor": 17.9}], "(Cp)*": [{"step": "(Cp)* → cyclo[CCHCHCHCH]* + H*", "rev-vdW-DF2": [0.12, 1.62, -2.6, 0.1, 2.0], "r²SCAN+rVV10": [0.05, 1.63, -2.7, 0.0, 1.9], "optB88-vdW": [0.1, 1.68, -3.2, -0.4, 1.6], "RPBE": [0.31, 1.75, -4.0, -1.0, 1.0], "bonds_at_the_saddle": "C–H 1.67 Å", "log10_prefactor": 14.3}], "CH3*": [{"step": "CH3* → CH2* + H*", "rev-vdW-DF2": [-0.32, 0.99, 3.8, 5.4, 6.5], "r²SCAN+rVV10": [-0.38, 1.02, 3.5, 5.1, 6.3], "optB88-vdW": [-0.34, 1.04, 3.2, 4.9, 6.1], "RPBE": [-0.17, 1.11, 2.5, 4.3, 5.6], "bonds_at_the_saddle": "C–H 1.59 Å", "log10_prefactor": 14.1}, {"step": "CH3* → CH3(g)", "rev-vdW-DF2": [2.17, 2.17, -5.7, -1.9, 0.8], "r²SCAN+rVV10": [2.07, 2.07, -4.6, -1.0, 1.6], "optB88-vdW": [2.15, 2.15, -5.4, -1.6, 1.0], "RPBE": [1.66, 1.66, -0.2, 2.7, 4.6], "log10_prefactor": 17.2}]}, "the_precursor_alone": {"about": "One dose and purge of the precursor on the clean face at 400 °C, in rev-vdW-DF2's simulation.", "gases_given_off_less_taken_up_per_nm2": {"H2(g)": 2.5, "ScCp3(g)": -1.4, "C2H2(g)": 0.078, "CpH(g)": 0.058, "AlCp(g)": 0.011}, "left_on_each_nm2": {"cyclo[CCCHCHCH]*": 1.1, "Sc(cyclo[CCHCHCHCH])(Cp)*": 1.1, "C2*": 0.7, "Al*": 0.4, "Sc(cyclo[CCHCHCHCH])*": 0.33, "C*": 0.065}, "one_of_its_routes": "ScCp3(g) → Sc(cyclo[CCHCHCHCH])(Cp)* + cyclo[CCCHCHCH]* + 3/2 H2(g)", "steps": [{"step": "ScCp3(g) → ScCp3*", "values": "as above"}, {"step": "ScCp3* → ScCp2* + (Cp)*", "values": "as above"}, {"step": "ScCp2* → Sc(cyclo[CCHCHCHCH])(Cp)* + H*", "times": "2", "values": "as above"}, {"step": "Sc(cyclo[CCHCHCHCH])(Cp)* → Sc(Cp)* + cyclo[CCHCHCHCH]*", "values": "as above"}, {"step": "Sc(Cp)* + (Cp)* → ScCp2*", "values": "as above"}, {"step": "cyclo[CCHCHCHCH]* → cyclo[CCCHCHCH]* + H*", "values": "as above"}, {"step": "2 H* → H2*", "times": "3/2", "values": "as above"}, {"step": "H2* → H2(g)", "times": "3/2", "values": "as above"}]}, "by_thermodynamics": {"about": "Each reactant's most favourable overall reaction by itself or with the film, whatever its rate, among the calculated solids and this network's gases, by rev-vdW-DF2's free energy at 300 °C.", "ScCp3": {"reaction": "33/5 Al3Sc(s) + ScCp3(g) → 99/20 Al4C3(s) + 1/20 Sc2C3(s) + 15/2 ScH2(s)", "electronic energy, and free energy at 200, 300 and 400 °C with each gas at 1 bar, in eV": {"rev-vdW-DF2": [-9.76, -9.31, -8.86, -8.41], "r²SCAN+rVV10": [-11.68, -11.23, -10.77, -10.33], "optB88-vdW": [-12.72, -12.27, -11.81, -11.37], "RPBE": [-2.11, -1.65, -1.2, -0.75]}, "agreement": "The functionals agree on the sign at 300 °C, where they differ by up to 10.61 eV, or 130% of its mean size."}, "AlH(CH3)2": {"reaction": "5/9 Al3Sc(s) + AlH(CH3)2(g) → 2/3 Al4C3(s) + 5/9 ScH2(s) + 53/18 H2(g)", "electronic energy, and free energy at 200, 300 and 400 °C with each gas at 1 bar, in eV": {"rev-vdW-DF2": [-0.79, -1.8, -1.91, -2.03], "r²SCAN+rVV10": [-0.9, -1.91, -2.02, -2.13], "optB88-vdW": [-1.01, -2.03, -2.14, -2.25], "RPBE": [0.39, -0.63, -0.74, -0.85]}, "agreement": "The functionals agree on the sign at 300 °C, where they differ by up to 1.40 eV, or 82% of its mean size."}}, "decomposition_in_the_gas": {"method": "Single points in Gaussian bases in our DFT code, on PBE0-D3(BJ) structures, for the single steps that a search with the learned potential OrbMol-v2 found likeliest. Saddles have transition-state theory's rates, and bonds that break without one a ceiling, from rejoining at every collision. The rates are for 10 Pa of the vapour in 100 Pa of N2, and are forward ones alone, so less is lost where the products rejoin. Surfaces, chains and routes of several steps aren't counted, and can be far faster. Against 5 measured rates of silanes' and aluminium alkyls' eliminations at high pressure, the rates were off by a mean factor of 18.1 in ωB97M-V, 19.8 in PBE0-D3(BJ) and 86.0 in r²SCAN-D4. As free-energy barriers, in ωB97M-V, 8 differences between them of over 0.2 eV (0.68 on average) were 29% off, and 100% had the right sign. So ωB97M-V missed our pass mark (tenfold, with differences under 50% off and 85% right in sign). No transition metal's rate was checked, nor the slowing at low pressure. These rates aren't in the simulation.", "ScCp3": {"fastest_at_400_°C": "ScCp3 → ScCp2 + Cp", "log10 of a ceiling on the calculated channels' forward rate per second at 200, 300 and 400 °C": {"ωB97M-V": [-10.7, -5.1, -1.2], "PBE0-D3(BJ)": [-9.8, -4.4, -0.6], "r²SCAN-D4": [-10.0, -4.6, -0.7], "ωB97M(2)": [-13.1, -7.1, -2.9], "CCSD(T)": [-12.9, -6.9, -2.7]}}, "AlH(CH3)2": {"fastest_at_400_°C": "AlH(CH3)2 → AlH(CH3) + CH3", "log10 of a ceiling on the calculated channels' forward rate per second at 200, 300 and 400 °C": {"ωB97M-V": [-20.9, -14.0, -9.5], "PBE0-D3(BJ)": [-19.9, -12.5, -7.8], "r²SCAN-D4": [-18.8, -11.5, -6.9], "ωB97M(2)": [-21.1, -13.9, -9.3], "CCSD(T)": [-20.2, -13.2, -8.7]}, "notes_on_the_results": {"doubts": ["The splitting of Al2H2(CH3)4 or Al3H3(CH3)6 isn't counted as decomposition. In ωB97M-V, under 0.1% of the formula units in 10 Pa are single AlH(CH3)2 at 100 °C, and 99.9% at 400 °C. The total lacks their reactions with each other, and the oligomers' own channels."]}}}}, "simulated_growth": {"about": "Simulated every 25 °C. Growth is the metal's atoms a nm² in the last cycle, and counts from 0.15. It's unlimited, as in chemical vapour deposition, if it's over 30 or if a dose of the precursor by itself still deposits over a quarter as much after 200 to 1,900 s of it, on the shared steps, which lack any traps or routes that this cycle's add. That deposit may then still be changing, by tenfold or more. What one reactant deposits otherwise is named at about that share, and etching is a net loss of the metal. Such rates assume an endless supply of gas. Self-limited growth needn't be saturated, since the cycle may clear the residues that stop a reactant by itself. A window is where growth is self-limited, the metal's share of the deposit is within 9 at.% of the film's, the precursor doesn't go on depositing with its residues, and no foreign solid is named. One is named only if it's favoured at the end of every dose (in unlimited growth, of the precursor's), among the elements and the incomplete set of compounds, nearly all binary, that were calculated. The face also has to hold over one atom a nm² of each of its foreign elements, even if only in whole ligands, so a solid may be favoured within a window too. Of several, the one that gains most for each of its atoms is named, though another may be more stable. All four functionals put every checked deposition from a halide, a carbonyl or RuO4 too far uphill, by about half of its enthalpy's mean size, so a lack of growth, or etching, may be false even where they agree.", "doubt": "As the precursor lands, a ligand already lets go of much of its hold on the metal, so its binding includes that, and its first barriers aren't those of the whole molecule. Whether a search finds such a form is partly chance, and can make similar precursors' binding differ by over 2 eV. The precursor's carbon has no sink in the model's main runs, so any that stays shuts the face, and limits the growth by assumption. A lack of deposition by the precursor alone, or a window's upper end, is therefore no sign that it's stable. In the other limit, if its carbon can also become graphite with no barrier, which may be too easy, the precursor alone first goes on depositing at 350 °C in rev-vdW-DF2. Only bare C atoms and chains become graphite, so any other fragments can jam the face, and delay that by over 100 K.", "rev-vdW-DF2": {"outcomes": {"50 °C": "no growth of Al3Sc", "75 °C": "no growth of Al3Sc, with solid Al4C3 favoured", "100 °C": "no growth of Al3Sc, with solid C favoured; the co-reactant by itself, from the clean face, goes on depositing its own metal", "125 to 650 °C": "the cycles deposit an excess of the co-reactant's metal, with solid C favoured; the co-reactant by itself, from the clean face, goes on depositing its own metal"}, "°C": [100, 150, 200, 250, 300, 350, 400], "Sc in a cycle": [0, 0, 0, 0, 0, 0, 0], "Al in a cycle": [0.64, 25, 670, 9800, 81000, 330000, 600000], "Sc from the precursor alone, with no sink for its carbon": [0, 0, 0, 0, 0, 0, 0], "Sc from the precursor alone, if its residues can form solids, and its carbon graphite, with no barrier": [0, 0, 0, 0, 0.022, 0.41, 2.9], "atoms from AlH(CH3)2 alone, in one dose after a long exposure of the clean face": [0.54, 25, 660, 9800, 81000, 330000, 600000], "C left in broken ligands by its first dose": [6.8, 7.0, 12, 14, 14, 14, 14], "at_100_°C_where_the_cycles_give_no_growth": {"left_on_each_nm2": {"Al*": 14, "Al(CH3)*": 6.9, "CH2*": 2.0, "Sc(cyclo[CCHCHCHCH])(Cp)*": 1.3}}}, "r²SCAN+rVV10": {"outcomes": {"50 to 75 °C": "no growth of Al3Sc", "100 to 125 °C": "no growth of Al3Sc, with solid C favoured", "150 °C": "no growth of Al3Sc, with solid C favoured; the co-reactant by itself, from the clean face, goes on depositing its own metal", "175 to 650 °C": "the cycles deposit an excess of the co-reactant's metal, with solid C favoured; the co-reactant by itself, from the clean face, goes on depositing its own metal"}, "°C": [100, 150, 200, 250, 300, 350, 400], "Sc in a cycle": [0, 0, 0, 0, 0, 0, 0], "Al in a cycle": [0, 0.84, 20, 350, 4100, 36000, 220000], "Sc from the precursor alone, with no sink for its carbon": [0, 0, 0, 0, 0, 0, 0], "Sc from the precursor alone, if its residues can form solids, and its carbon graphite, with no barrier": [0, 0, 0, 0, 0, 0.0075, 0.12], "atoms from AlH(CH3)2 alone, in one dose after a long exposure of the clean face": [0, 0.59, 20, 350, 4100, 36000, 220000], "C left in broken ligands by its first dose": [7.7, 7.9, 10, 13, 13, 13, 13], "at_150_°C_where_the_cycles_give_no_growth": {"left_on_each_nm2": {"Al*": 14, "Al(CH3)*": 7.7, "Sc(cyclo[CCHCHCHCH])(Cp)*": 1.6, "H*": 0.54}}}, "optB88-vdW": {"outcomes": {"50 °C": "no growth of Al3Sc", "75 °C": "no growth of Al3Sc, with solid Al4C3 favoured", "100 °C": "no growth of Al3Sc, with solid Al4C3 favoured; the co-reactant by itself, from the clean face, goes on depositing its own metal", "125 to 150 °C": "the cycles deposit an excess of the co-reactant's metal, with solid Al4C3 favoured; the co-reactant by itself, from the clean face, goes on depositing its own metal", "175 to 650 °C": "the cycles deposit an excess of the co-reactant's metal, with solid C favoured; the co-reactant by itself, from the clean face, goes on depositing its own metal"}, "°C": [100, 150, 200, 250, 300, 350, 400], "Sc in a cycle": [0, 0, 0, 0, 0, 0, 0], "Al in a cycle": [0.64, 30, 720, 8600, 38000, 57000, 120000], "Sc from the precursor alone, with no sink for its carbon": [0, 0, 0, 0, 0, 0, 0], "Sc from the precursor alone, if its residues can form solids, and its carbon graphite, with no barrier": [0, 0, 0, 0, 0.045, 0.64, 4.2], "atoms from AlH(CH3)2 alone, in one dose after a long exposure of the clean face": [0.61, 31, 740, 8500, 38000, 75000, 120000], "C left in broken ligands by its first dose": [6.8, 7.1, 12, 14, 14, 14, 14], "at_100_°C_where_the_cycles_give_no_growth": {"left_on_each_nm2": {"Al*": 14, "Al(CH3)*": 6.2, "CH2*": 2.3, "H*": 1.9}}}, "RPBE": {"outcomes": {"50 to 125 °C": "no growth of Al3Sc", "150 °C": "no growth of Al3Sc, with solid C favoured; the co-reactant by itself, from the clean face, goes on depositing its own metal", "175 to 650 °C": "the cycles deposit an excess of the co-reactant's metal, with solid C favoured; the co-reactant by itself, from the clean face, goes on depositing its own metal"}, "°C": [100, 150, 200, 250, 300, 350, 400], "Sc in a cycle": [0, 0, 0, 0, 0, 0, 0], "Al in a cycle": [0, 0.38, 11, 120, 1000, 2200, 4100], "Sc from the precursor alone, with no sink for its carbon": [0, 0, 0, 0, 0, 0, 0], "Sc from the precursor alone, if its residues can form solids, and its carbon graphite, with no barrier": [0, 0, 0, 0, 0, 0, 0.018], "atoms from AlH(CH3)2 alone, in one dose after a long exposure of the clean face": [0, 0.26, 11, 120, 1000, 2200, 4000], "C left in broken ligands by its first dose": [0, 0, 0, 0.0051, 0.014, 0.026, 0.041], "at_150_°C_where_the_cycles_give_no_growth": {"left_on_each_nm2": {"Al*": 14, "Al(CH3)*": 6.7, "CH2*": 0.19}}}, "rev-vdW-DF2, if every adsorbate crowds every other": {"50 to 75 °C": "no growth of Al3Sc", "100 to 150 °C": "no growth of Al3Sc, with solid Al4C3 favoured; the co-reactant by itself, from the clean face, goes on depositing its own metal", "175 °C": "the cycles deposit an excess of the co-reactant's metal, with solid Al4C3 favoured; the co-reactant by itself, from the clean face, goes on depositing its own metal", "200 to 300 °C": "the cycles deposit an excess of the co-reactant's metal, with solid C favoured; the co-reactant by itself, from the clean face, goes on depositing its own metal", "325 to 400 °C": "the cycles deposit an excess of the co-reactant's metal, off the film's composition, with solid C favoured; the co-reactant by itself, from the clean face, goes on depositing its own metal", "425 to 500 °C": "the cycles deposit an excess of the co-reactant's metal, with solid C favoured; the co-reactant by itself, from the clean face, goes on depositing its own metal", "525 to 650 °C": "the cycles deposit an excess of the co-reactant's metal, off the film's composition, with solid C favoured; the co-reactant by itself, from the clean face, goes on depositing its own metal"}}, "one_simulated_cycle": {"about": "Cycle 13 of rev-vdW-DF2's simulation at 400 °C, on each nm². Only the largest amounts are given.", "doses": [{"dose": "ScCp3", "gases_given_off_less_taken_up": {"H2(g)": 0.042, "CH3(g)": 0.029}, "left_after_its_purge": {"Al*": 14, "cyclo[CCCHCHCH]*": 2.7, "C2*": 1.5, "Al(CH3)*": 1.1, "C*": 0.063}, "change_in_solids": {"Al(s)": 0.029}}, {"dose": "AlH(CH3)2", "gases_given_off_less_taken_up": {"AlH(CH3)2(g)": -1800000, "Al(CH3)3(g)": 1200000, "H2(g)": 900000, "[AlH(CH3)2]2(g)": -5800, "C2H2(g)": 700, "CH3(g)": 220, "AlH2(CH3)(g)": 130}, "left_after_its_purge": {"Al*": 14, "cyclo[CCCHCHCH]*": 2.7, "C2*": 1.4, "Al(CH3)*": 1.1, "C*": 0.07}, "change_in_solids": {"Al(s)": 600000}}]}, "simulated_window_up_to_400_°C": {"rev-vdW-DF2": "none", "r²SCAN+rVV10": "none", "optB88-vdW": "none", "RPBE": "none", "agreement": "No functional has one.", "rev-vdW-DF2, if every adsorbate crowds every other": "none"}}